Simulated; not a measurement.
{"formula": "Na2Ga2GeS6", "space_group": "Fdd2", "property": "relaxed structure and ground state", "method": {"name": "r²SCAN+D3", "program": "dft", "in_general": "The crystal is relaxed with density functional theory in a plane-wave PAW code, using r²SCAN+D3, with spin. That is r²SCAN, a meta-GGA functional, with the D3(BJ) correction for dispersion forces. DFT starts from a learned potential's guess (PET-MAD or PET-OMat) where that lies near the starting structure, and from the starting structure too where the guess goes far. A few collinear magnetic orders are tried wherever a moment survives, and the relaxation keeps the starting symmetry unless such an order lowers it. All this is at 0 K, for perfectly ordered crystals, without zero-point energy, spin–orbit coupling or a Hubbard U. D3 adds an attraction between pairs of atoms, whose strength goes by their elements and their numbers of neighbours. It is used with Becke–Johnson damping and without its three-body term. D4 has one, but its pair terms differ too, since they depend on charges and have other fitted numbers. In the binding between layers, chains or molecules, that difference outweighed the triples in about half of 38 crystals that we compared. For some elements the pairs' strength can change abruptly with the number of neighbours, which put steps of up to 75 meV per atom in the energies of their measured crystals as we scaled the cells. Such steps turned up with Cr, Mn, Fe, Co, Ni, Ge, Mo, Tc, Ru, Pd, In, Sn, W, Re, Tl and Pb, though seldom with some of them."}, "notes": ["The dispersion term of r²SCAN+D3 can change abruptly with an atom's number of neighbours. As we scaled measured crystals' cells, this put steps of up to 5 meV per atom in the energies of some with Ge. We didn't check this crystal or its elements' references for such a step. One could make its cell and energy wrong."], "values": {"volume_Å3_per_atom": 23.06, "density_g_per_cm3": 2.95, "formation_energy_eV_per_atom": -0.974, "band_gap_eV": 3.29, "least_direct_gap_eV": 3.31, "magnetic_order": "none"}, "structure": {"cell": {"a": 12.579, "b": 22.44, "c": 7.191}, "sites": [["Na", "16b", 0.0817, 0.2037, 0], ["Ga", "16b", 0.1105, 0.1166, 0.54], ["Ge", "8a", 0, 0, 0.2498], ["S", "16b", 0.0485, 0.4237, 0.576], ["S", "16b", 0.0619, 0.3601, 0.0743], ["S", "16b", 0.1108, 0.2724, 0.6758]], "relaxed_in": "r²SCAN+D3", "starting_structure": "a measured one from the Crystallography Open Database", "before_relaxation": {"space_group": "Fdd2", "cell": {"a": 12.405, "b": 22.73, "c": 7.274}, "sites": [["Na", "16b", 0.0814, 0.2052, 0], ["Ga", "16b", 0.1151, 0.1153, 0.5307], ["Ge", "8a", 0, 0, 0.259], ["S", "16b", 0.0478, 0.4241, 0.5792], ["S", "16b", 0.0608, 0.3635, 0.0667], ["S", "16b", 0.1069, 0.2725, 0.6837]]}}, "measured": ["Measured at an unlisted temperature: a = 12.405 Å, b = 22.730 Å and c = 7.274 Å (Yohannan and Vidyasagar, Journal of Solid State Chemistry, 2016; COD 1561497). The relaxed volume is 1.0% smaller. In the measured cell, the relaxed fractional coordinates put every atom within 0.10 Å of its measured place."], "notes_on_the_results": {"notes": ["Relaxed Na₂Ga₂GeS₆: space group Fdd2, 22 atoms in the primitive cell, 23.06 Å³ per atom, 2.95 g/cm³", "Neighbours: Na has 6 S (4 at 2.78 to 2.87 and 2 at 3.34 to 3.56 Å) [1 more S at 3.83 Å]. Ga has 4 S at 2.24 to 2.31 Å [GaS₄ tetrahedron, angles 101 to 115°]. Ge has 4 S (2 at 2.21 and 2 at 2.22 Å) [GeS₄ tetrahedron]. S1 has 1 Ge at 2.21 Å, 1 Ga at 2.31 Å (Ge–S–Ga 101°) and 2 Na at 2.87 and 3.34 Å. S2 has 2 Ga at 2.24 and 2.27 Å (108° apart) and 2 Na at 2.79 and 3.56 Å. S3 has 1 Ge at 2.22 Å, 1 Ga at 2.30 Å (Ge–S–Ga 107°) and 2 Na at 2.78 and 2.82 Å. The shortest Ga–Ge distance is 3.48 Å, Ga–Ga 3.64 Å and Na–Ga 3.82 Å.", "Formation energy: −0.974 eV per atom, from bcc Na (space group Im-3m), α-Ga (space group Cmce), Ge (space group Fd-3m) and orthorhombic S₈ (space group Fddd).", "Magnetism: no moments survive from a start with parallel spins.", "Band gap (r²SCAN+D3): 3.29 eV, indirect, from Γ to a point near k = (0, 0, 0.42). The least direct gap is 3.31 eV, at Γ. Here k is in the reciprocal axes of the conventional cell."]}, "run_times": {"this_calculation": ["r²SCAN+D3 single point, 2 runs (22 atoms): 27 s (21 k-points, spin-polarised) and 31 s (81 k-points) on 4 vCPUs (AMD EPYC).", "r²SCAN+D3 relaxation (22 atoms, 21 k-points, 6 steps): 8 s on 16 vCPUs (AMD EPYC).", "r²SCAN+D3 single point with band energies, 2 runs (22 atoms, 20 k-points): 12 s (bands at 28 k-points) and 15 s (bands at 20 k-points) on 16 vCPUs (AMD EPYC).", "s-dftd3, D3 dispersion energies at several volumes (22 atoms): 1 s on 4 vCPUs (Intel Xeon).", "Together these used 13 vCPU-minutes."]}}